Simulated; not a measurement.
{"formula": "Zr2Ti3Ni2", "space_group": "C2/m", "property": "optical response and colour of a metal", "method": {"name": "r²SCAN", "program": "dft", "known_error": "In our tests on 21 metals, its reflectance near 633 nm missed the measured one by 4 percentage points in the median, but by 19 to 28 in copper, TiN and AuAl₂, and in an earlier test by 38 in VN."}, "notes": ["The spectrum is that of independent particles, without local fields or spin–orbit coupling. The free electrons' damping isn't calculated, but taken as 0.1 eV. The transitions between bands are smeared by 0.1 eV, and their lifetimes, which would smooth peaks and dips, are left out.", "A reflectance is a flat surface's at normal incidence, and the colour is that of its mirror reflection in daylight. They and ε are means over polarisations. The film is free-standing and has that mean ε, and the sunlight is AM1.5G. The sphere is far smaller than the wavelength, and a value for a range is a mean over photon energy. The dip is the lowest clear local minimum from 390 to 750 nm, and its place is only rough.", "The lowest plasmon is taken as the first energy at which ε₁ rises through zero with an ε₂ under 2, or under 5 if that zero is sharp. The strongest peak of energy loss can lie far higher. Over 8 eV ε₁ often grazes zero, so the plasmon can be many eV wide, and another zero could have counted. Its energy hasn't been tested against measurement."], "values": {"unscreened_plasma_energy_of_free_electrons_eV": 2.39, "least_unscreened_plasma_energy_over_polarisations_eV": 2.11, "polarisation_of_plasmon_and_onset": "in the direction in which the crystal conducts best", "lowest_plasmon_eV": 15.64, "interband_onset_eV": null, "reflectance_percent": {"450 nm": 53, "550 nm": 51, "633 nm": 55, "650 nm": 56}, "permittivity_at_633_nm": {"ε1": 0.32, "ε2": 22}, "dip_in_reflectance": {"wavelength_nm": 540, "reflectance_percent": 51}, "interband_ε2": {"0.5 eV": 73, "0.75 eV": 55, "1 eV": 42, "1.25 eV": 35, "1.5 eV": 32, "2 eV": 21, "3 eV": 19, "5 eV": 8.0}, "colour_CIELAB": {"L*": 77, "a*": 3, "b*": -1, "C*": 3}, "sunlight_absorbed_by_an_opaque_piece_percent": 42, "daylight_through_a_10_nm_film_percent": 22, "width_of_hyperbolic_range_eV": 0.0, "absorption_of_a_small_sphere_in_water_um2_per_um3": {"400 to 700 nm": 12, "700 to 1350 nm": 4.2}, "mean_interband_ε2_from_800_to_2500_nm": 46}, "structure": {"cell": {"a": 10.259, "b": 3.974, "c": 6.677, "beta": 119.03}, "sites": [["Zr", "4i", 0.3599, 0, 0.2075], ["Ti", "2a", 0, 0, 0], ["Ti", "4i", 0.1294, 0, 0.4613], ["Ni", "4i", 0.3619, 0, 0.7934]], "relaxed_in": "r²SCAN", "starting_structure": "a calculated one from the Alexandria database"}, "ground_state": {"method": "r²SCAN", "program": "dft", "energy_above_hull_meV_per_atom": 55, "magnetic_order": "none"}, "notes_on_the_results": {"notes": ["The free electrons' plasma energy is 2.39 eV (2.6 nearly perpendicular to the ab plane, 2.4 along b and 2.1 at 4° from a). The plasmon is given for light polarised in the direction in which the crystal conducts best. That polarisation's ε₁ first rises through zero at 0.37 eV, but with an ε₂ of 125 that is too damped to count as a plasmon. The lowest zero that is sharp, or has little loss, is the plasmon at 15.64 eV.", "For light polarised in the direction in which the crystal conducts best, the ε₂ of the transitions between bands is already over 1 at 0.3 eV, the lowest energy that is looked at, so no onset is given. A clear window, in which it stays under 1 just above the plasmon, is looked for only where the plasmon lies under 5 eV.", "At 633 nm, by axis, ε is −2.4 + 21i nearly perpendicular to the ab plane, 0.82 + 21i at 8° from a and 2.5 + 24i along b. Depending on the polarisation, the reflectance runs from 54 to 57%, a contrast of 3 points.", "The absorption of a small sphere of it in water has no strong, clear peak between 0.5 and 5 eV, but rises to 65 μm² per μm³ by 5 eV. The sphere's plasmon needs ε₁ near −3.5 and a small ε₂.", "From 0.64 eV to 2.09 eV, ε₁ is negative for one polarisation and positive for another, and that is the widest of several such stretches. But to count as hyperbolic it has to be larger in size than ε₂ in both, and no such range is 0.05 eV wide. Within that stretch it comes nearest at 1.00 eV, where ε is −8.6 + 50i perpendicular to the ab plane and 11 + 32i along b."]}, "run_times": {"this_property": ["r²SCAN single point with independent-particle optics (7 atoms, 525 k-points, 120 bands, k·p interpolation between the k-points): 1.8 min on 4 vCPUs (AMD EPYC)."]}}